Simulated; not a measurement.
{"layers_of": "Si", "formula": "Si", "series": "Only the coverage changes.", "face": "TiSi(210)", "about": "Part of a network of reactions for the thermal atomic layer deposition of TiSi on itself. The slab was cut from the crystal at rev-vdW-DF2's lattice (a = 6.520, b = 3.632, c = 4.994 Å), and is 8.2 Å thick, with its lowest 56% of atoms held and Si outermost. In rev-vdW-DF2 it had the lowest surface energy of 38 endings of 9 low-index faces that aren't polar, each in its smallest cell, at chemical potentials midway between those of the film's equilibria with its two neighbouring solids. In rev-vdW-DF2's tests of this slab with Cl, CO and an adatom, a finer k-mesh than the energies' moved an energy of adsorption by up to 0.005 eV (0.3%), a wider cell (where the site was the same) by 0.006 eV (0.4%), and more held layers by 0.03 eV (1.6%), where the percentages are of those energies' mean size.", "method": "Plane-wave PAW DFT in our DFT code. rev-vdW-DF2 made the structures and vibrations, from starts that learned potentials proposed, and r²SCAN+rVV10, optB88-vdW and RPBE are single points on those structures. optB88-vdW is close kin to rev-vdW-DF2, so their agreement shows little. RPBE has no dispersion, so it binds large fragments too weakly, to the slab and to each other. A star marks what is adsorbed. Energies are electronic, with no zero-point energy unless they say so. PET-MAD ran with D3 dispersion. The slab is Ti32Si32, with its lowest 36 atoms held, in a cell of 0.97 nm² by 25 Å, with a dipole correction. Its k-mesh is 2×2 shifted for structures and 3×3 shifted for energies, which are extrapolated from a Gaussian smearing of 0.2 eV. Each energy had a search for lower electronic states. rev-vdW-DF2's also tested for a magnet, and the other methods have spin only where it found one. Each layer is the lowest that was found with every copy whole and touching the slab, and with no atom of the slab over about 1.8 Å from its site. It has to repeat with the cell, so an order that doesn't fit is missed. Copies may not come within bonding distance, of about 1.25 single bonds, except by metal, Si or B atoms, or as bare P. Nothing here tests a layer against breaking up, or against a compound of the film.", "known_errors": ["Against 9 binding energies of H, O and small molecules on Ru, Rh and Ir, derived from measurements, the mean absolute error was 0.33 eV (29% of the mean size) in rev-vdW-DF2, 0.49 (43%) in r²SCAN+rVV10, 0.33 (29%) in optB88-vdW and 0.29 (25%) in RPBE. In rev-vdW-DF2, all of them were too strong. RPBE's error is mostly that of NH₃ and two alkanes, which it binds too weakly or not at all. In rev-vdW-DF2, 7 differences between them of over 0.2 eV (0.61 on average) were 25% off, and 100% had the right sign. So rev-vdW-DF2 missed our pass mark (0.2 eV and 25%, with differences under 50% off and 85% right in sign). Trends between faces are barely tested. No measured case had a halogen, a precursor or a large ligand, or was on Mo or a compound.", "Against the 7 densest layers seen in vacuum on Ru and Rh, the mean absolute error was 0.10 of a layer (17% of the mean size) in rev-vdW-DF2, 0.14 (23%) in r²SCAN+rVV10, 0.10 (17%) in optB88-vdW and 0.08 (14%) in RPBE. Ours end where one more molecule binds by under 30 kT, partly at assumed temperatures, and Cl's and Br's were 56% and 31% too dense in rev-vdW-DF2, though slow sticking may limit the measured ones. Against 2 measured falls of binding with coverage on Ru, the mean absolute error was 0.18 eV (41% of the mean size) in rev-vdW-DF2, 0.15 (34%) in r²SCAN+rVV10, 0.18 (40%) in optB88-vdW and 0.07 (16%) in RPBE. So rev-vdW-DF2 met our pass mark (20% in the layers, and 0.2 eV and 50% in the falls). No measured case was of a large ligand, or on Mo or a compound.", "For 42 random fragments and faces, a search twice as long from another seed differed by 0.010 eV a copy on average over 216 counts (4% of their mean change with coverage), and 0.24 at worst, where no atom of the slab had moved by over 0.8 Å. Where one had, it was 0.037 eV a copy on average over 69 counts (11% of their mean change with coverage), and 0.23 at worst.", "In 54 random cases with no spin in the narrower cells, VASP's r²SCAN+rVV10 gave the changes in a copy's mean energy with coverage within 0.011 eV of this program's on average (2.4% of their mean size), and 0.05 eV at worst."], "search": "At each count the learned potential PET-MAD began 64 to 112 relaxations, of ordered and random arrangements and of changes to the lowest. Another learned potential also ranked the lowest, with short anneals. DFT relaxed up to 4 of each count, and a lower one may exist.", "reaction": "SiH4(g) → Si* + 2 H2(g)", "how_to_read": "A further copy's energy is the mean for those added since the row before. Structures have z from the clean slab's highest atom. Only the last listed copy vibrates, with everything else still, and it needn't be a typical one.", "clean_face_in_rev-vdW-DF2": {"sides_Å": [[10.96, 0.0], [-4.55, 8.89]], "repeats_of_its_smallest_cell": 2, "work_function_eV": 4.59, "highest_atoms_Å": "Si 6.18 3.92 -0.66; Si 3.90 8.36 -0.66; Si 1.31 2.72 -0.66; Si -0.97 7.17 -0.66; Ti 3.59 3.91 -0.83; Ti 1.31 8.36 -0.83; Ti -0.22 0.63 -0.83; Ti -2.49 5.07 -0.83; Ti 5.59 6.35 -0.42; Ti 7.86 1.90 -0.42; Ti 0.66 5.27 -0.41; Ti 2.94 0.82 -0.42; Si 2.96 6.28 0.00; Si 5.24 1.83 0.00; Si -0.94 3.18 0.00; Si -3.21 7.63 0.00"}, "layers": [{"copies": 1, "per_nm²": 1.0, "each_further_copy_eV": {"rev-vdW-DF2": 0.0, "r²SCAN+rVV10": 0.13, "optB88-vdW": 0.14, "RPBE": 0.26, "range": "0.26 eV, 196% of their mean size (0.14 eV without RPBE)", "signs": "too near zero to tell"}, "in_rev-vdW-DF2": {"copies_by_their_bonds": {"Si to 2 Si and 3 Ti": 1}, "bonds_to_the_slab_Å": {"Si–Si": "2.29 to 2.68", "Si–Ti": "2.81 to 2.92"}, "mean_bader_charge_e": -0.27, "work_function_eV": 4.68, "largest_move_of_a_slab_atom_Å": 0.46, "the_last_copy's_wavenumbers_cm-1": "107 147 331", "structure_Å": "Si 4.19 8.45 1.14"}}, {"copies": 4, "per_nm²": 4.1, "each_further_copy_eV": {"rev-vdW-DF2": -0.3, "r²SCAN+rVV10": -0.17, "optB88-vdW": -0.18, "RPBE": -0.01, "range": "0.29 eV, 176% of their mean size (0.13 eV without RPBE)", "signs": "too near zero to tell"}, "mean_of_all_copies_eV": {"rev-vdW-DF2": -0.22, "r²SCAN+rVV10": -0.09, "optB88-vdW": -0.1, "RPBE": 0.05}, "in_rev-vdW-DF2": {"copies_by_their_bonds": {"Si to 2 Si and 2 Ti": 2, "Si to 1 Si and 2 Ti": 2}, "bonds_to_the_slab_Å": {"Si–Si": "2.44 to 2.73", "Si–Ti": "2.55 to 2.67"}, "to_the_nearest_other_copy_Å": "2.36", "contacts_of_bonding_length_between_copies": {"Si–Si": 2}, "mean_bader_charge_e": -0.26, "work_function_eV": 5.0, "largest_move_of_a_slab_atom_Å": 0.14, "the_last_copy_is_bonded": "Si to 2 Si and 2 Ti", "the_last_copy's_wavenumbers_cm-1": "126 242 312", "structure_Å": "Si 4.83 4.58 1.35; Si 3.53 2.62 1.47; Si 1.26 7.06 1.48; Si 2.56 9.03 1.35"}}, {"copies": 6, "per_nm²": 6.2, "each_further_copy_eV": {"rev-vdW-DF2": -0.15, "r²SCAN+rVV10": -0.03, "optB88-vdW": 0.03, "RPBE": 0.09, "range": "0.24 eV, of values near zero (0.18 eV without RPBE)", "signs": "differ, but only by RPBE's"}, "mean_of_all_copies_eV": {"rev-vdW-DF2": -0.2, "r²SCAN+rVV10": -0.07, "optB88-vdW": -0.06, "RPBE": 0.07}, "in_rev-vdW-DF2": {"copies_by_their_bonds": {"Si to 1 Si and 2 Ti": 4, "Si to 2 Si and 2 Ti": 1, "Si to 1 Si and 3 Ti": 1}, "bonds_to_the_slab_Å": {"Si–Si": "2.44 to 2.91", "Si–Ti": "2.44 to 3.17"}, "to_the_nearest_other_copy_Å": "2.32 to 2.40", "contacts_of_bonding_length_between_copies": {"Si–Si": 6}, "mean_bader_charge_e": -0.22, "work_function_eV": 4.82, "largest_move_of_a_slab_atom_Å": 0.29, "the_last_copy_is_bonded": "Si to 1 Si and 2 Ti", "the_last_copy's_wavenumbers_cm-1": "168 187 309", "structure_Å": "Si 7.32 0.24 1.30; Si 1.77 7.12 1.89; Si 4.16 -0.99 1.33; Si 7.31 5.76 1.55; Si 3.65 12.43 1.59; Si 9.67 5.54 1.56"}}, {"copies": 8, "per_nm²": 8.2, "each_further_copy_eV": {"rev-vdW-DF2": -0.16, "r²SCAN+rVV10": -0.07, "optB88-vdW": -0.02, "RPBE": 0.12, "range": "0.28 eV, of values near zero (0.14 eV without RPBE)", "signs": "differ, but only by RPBE's"}, "mean_of_all_copies_eV": {"rev-vdW-DF2": -0.19, "r²SCAN+rVV10": -0.07, "optB88-vdW": -0.05, "RPBE": 0.08}, "in_rev-vdW-DF2": {"copies_by_their_bonds": {"Si to 1 Si and 2 Ti": 2, "Si to 2 Si and 2 Ti": 2, "Si to 1 Si and 3 Ti": 2, "Si to 1 Si and 1 Ti": 2}, "bonds_to_the_slab_Å": {"Si–Si": "2.40 to 2.81", "Si–Ti": "2.54 to 3.14"}, "to_the_nearest_other_copy_Å": "2.38 to 2.40", "contacts_of_bonding_length_between_copies": {"Si–Si": 12}, "mean_bader_charge_e": -0.18, "work_function_eV": 4.71, "largest_move_of_a_slab_atom_Å": 0.24, "the_last_copy_is_bonded": "Si to 1 Si and 1 Ti", "the_last_copy's_wavenumbers_cm-1": "195 222 281", "structure_Å": "Si 3.75 2.40 1.68; Si 4.77 4.53 1.37; Si 1.47 6.84 1.68; Si 4.99 8.71 1.33; Si 6.28 2.25 2.19; Si 7.27 4.27 1.33; Si 2.49 8.97 1.37; Si 4.00 6.69 2.19"}}, {"copies": 10, "per_nm²": 10.3, "each_further_copy_eV": {"rev-vdW-DF2": -0.44, "r²SCAN+rVV10": -0.34, "optB88-vdW": -0.34, "RPBE": -0.13, "range": "0.31 eV, 99% of their mean size (0.10 eV without RPBE)", "signs": "agree"}, "mean_of_all_copies_eV": {"rev-vdW-DF2": -0.24, "r²SCAN+rVV10": -0.13, "optB88-vdW": -0.11, "RPBE": 0.04}, "in_rev-vdW-DF2": {"copies_by_their_bonds": {"Si to 1 Si and 2 Ti": 8, "Si to 1 Ti": 2}, "bonds_to_the_slab_Å": {"Si–Si": "2.34 to 2.76", "Si–Ti": "2.54 to 2.97"}, "to_the_nearest_other_copy_Å": "2.34 to 2.37", "contacts_of_bonding_length_between_copies": {"Si–Si": 12}, "mean_bader_charge_e": -0.19, "work_function_eV": 4.93, "largest_move_of_a_slab_atom_Å": 0.26, "the_last_copy_is_bonded": "Si to 1 Si and 2 Ti", "the_last_copy's_wavenumbers_cm-1": "182 274 327", "structure_Å": "Si 4.93 8.31 1.34; Si 7.20 3.86 1.34; Si 7.16 -0.01 1.50; Si 4.88 4.43 1.50; Si 1.20 6.98 1.50; Si 3.47 2.54 1.50; Si 5.56 6.42 2.58; Si 7.83 1.98 2.58; Si 10.04 1.72 1.74; Si 7.76 6.16 1.74"}}, {"copies": 12, "per_nm²": 12.3, "each_further_copy_eV": {"rev-vdW-DF2": -0.21, "r²SCAN+rVV10": -0.11, "optB88-vdW": -0.13, "RPBE": 0.04, "range": "0.25 eV, 204% of their mean size (0.10 eV without RPBE)", "signs": "differ, but only by RPBE's"}, "mean_of_all_copies_eV": {"rev-vdW-DF2": -0.23, "r²SCAN+rVV10": -0.12, "optB88-vdW": -0.11, "RPBE": 0.04}, "in_rev-vdW-DF2": {"copies_by_their_bonds": {"Si to 1 Si and 2 Ti": 7, "Si to 1 Si and 1 Ti": 2, "Si to 1 Ti": 2, "Si to 2 Si and 2 Ti": 1}, "bonds_to_the_slab_Å": {"Si–Si": "2.37 to 2.91", "Si–Ti": "2.53 to 3.13"}, "to_the_nearest_other_copy_Å": "2.31 to 2.48", "contacts_of_bonding_length_between_copies": {"Si–Si": 16}, "mean_bader_charge_e": -0.15, "work_function_eV": 4.77, "largest_move_of_a_slab_atom_Å": 0.3, "the_last_copy_is_bonded": "Si to 1 Si and 2 Ti", "the_last_copy's_wavenumbers_cm-1": "237 256 290", "structure_Å": "Si 1.23 7.23 1.48; Si -0.09 3.57 2.07; Si 1.50 5.23 2.68; Si 7.42 5.80 1.54; Si 8.44 3.65 1.66; Si 7.42 0.08 1.61; Si 5.46 6.35 2.62; Si 0.69 1.29 1.53; Si 3.94 2.42 1.83; Si 5.26 8.48 1.52; Si 6.55 2.22 2.09; Si 3.72 4.84 1.74"}}, {"copies": 14, "per_nm²": 14.4, "each_further_copy_eV": {"rev-vdW-DF2": -0.66, "r²SCAN+rVV10": -0.61, "optB88-vdW": -0.53, "RPBE": -0.39, "range": "0.27 eV, 49% of their mean size (0.13 eV without RPBE)", "signs": "agree"}, "mean_of_all_copies_eV": {"rev-vdW-DF2": -0.29, "r²SCAN+rVV10": -0.19, "optB88-vdW": -0.17, "RPBE": -0.02}, "in_rev-vdW-DF2": {"copies_by_their_bonds": {"Si to 1 Si and 2 Ti": 8, "Si to 1 Ti": 3, "Si to 1 Si and 1 Ti": 2, "Si to 2 Si and 1 Ti": 1}, "bonds_to_the_slab_Å": {"Si–Si": "2.38 to 2.91", "Si–Ti": "2.62 to 3.04"}, "to_the_nearest_other_copy_Å": "2.33 to 2.43", "contacts_of_bonding_length_between_copies": {"Si–Si": 21}, "mean_bader_charge_e": -0.13, "work_function_eV": 4.76, "largest_move_of_a_slab_atom_Å": 0.3, "the_last_copy_is_bonded": "Si to 1 Si and 2 Ti", "the_last_copy's_wavenumbers_cm-1": "235 276 294", "structure_Å": "Si 0.71 7.30 1.52; Si -1.59 7.79 1.95; Si -0.12 3.66 2.08; Si 1.52 5.32 2.48; Si 7.67 6.00 1.71; Si 8.41 3.71 1.66; Si 7.20 0.02 1.58; Si 2.54 1.03 2.79; Si 5.56 6.44 2.69; Si 0.50 1.38 1.67; Si 4.03 2.59 1.76; Si 5.12 8.52 1.57; Si 6.53 2.23 2.13; Si 3.84 5.02 1.73"}}, {"copies": 15, "per_nm²": 15.4, "each_further_copy_eV": {"rev-vdW-DF2": 0.34, "r²SCAN+rVV10": 0.43, "optB88-vdW": 0.59, "RPBE": 0.7, "range": "0.36 eV, 70% of their mean size (0.25 eV without RPBE)", "signs": "agree"}, "mean_of_all_copies_eV": {"rev-vdW-DF2": -0.25, "r²SCAN+rVV10": -0.15, "optB88-vdW": -0.12, "RPBE": 0.03}, "in_rev-vdW-DF2": {"copies_by_their_bonds": {"Si to 1 Si and 1 Ti": 6, "Si to 1 Si and 2 Ti": 5, "Si to 1 Ti": 2, "Si to 2 Si and 2 Ti": 1, "Si to 1 Si and 3 Ti": 1}, "bonds_to_the_slab_Å": {"Si–Si": "2.35 to 2.83", "Si–Ti": "2.55 to 3.11"}, "to_the_nearest_other_copy_Å": "2.29 to 2.42", "contacts_of_bonding_length_between_copies": {"Si–Si": 23}, "mean_bader_charge_e": -0.13, "work_function_eV": 4.65, "largest_move_of_a_slab_atom_Å": 0.26, "the_last_copy_is_bonded": "Si to 1 Si and 1 Ti", "the_last_copy's_wavenumbers_cm-1": "198 283 329", "structure_Å": "Si -1.57 5.94 1.47; Si 5.98 5.85 2.75; Si 7.33 4.51 1.35; Si 4.12 4.84 1.74; Si 5.76 7.94 1.70; Si -0.40 8.01 1.44; Si 6.61 2.30 2.09; Si -0.13 4.30 2.26; Si 3.05 0.75 2.81; Si 4.13 2.51 1.73; Si 1.92 5.32 2.29; Si 8.19 0.47 1.87; Si 0.99 0.70 1.66; Si 1.88 7.61 1.83; Si 10.05 2.07 2.01"}}, {"copies": 16, "per_nm²": 16.4, "each_further_copy_eV": {"rev-vdW-DF2": 0.69, "r²SCAN+rVV10": 0.91, "optB88-vdW": 0.82, "RPBE": 0.97, "range": "0.28 eV, 33% of their mean size (0.22 eV without RPBE)", "signs": "agree"}, "mean_of_all_copies_eV": {"rev-vdW-DF2": -0.19, "r²SCAN+rVV10": -0.09, "optB88-vdW": -0.06, "RPBE": 0.09}, "in_rev-vdW-DF2": {"copies_by_their_bonds": {"Si to 1 Si and 2 Ti": 5, "Si to 1 Si and 1 Ti": 3, "Si to 1 Ti": 2, "no bond to the slab": 2, "Si to 2 Ti": 1, "Si to 2 Si and 2 Ti": 1, "Si to 2 Si and 1 Ti": 1, "Si to 1 Si and 3 Ti": 1}, "bonds_to_the_slab_Å": {"Si–Si": "2.43 to 2.86", "Si–Ti": "2.60 to 3.14"}, "to_the_nearest_other_copy_Å": "2.25 to 2.42", "contacts_of_bonding_length_between_copies": {"Si–Si": 24}, "mean_bader_charge_e": -0.13, "work_function_eV": 4.58, "largest_move_of_a_slab_atom_Å": 0.41, "the_last_copy_is_bonded": "Si to 1 Si and 3 Ti", "the_last_copy's_wavenumbers_cm-1": "195 221 320", "structure_Å": "Si 7.95 2.28 2.70; Si 4.40 4.23 1.70; Si 7.14 6.65 2.23; Si 4.37 1.90 2.12; Si -1.28 5.36 1.40; Si 1.50 7.20 1.67; Si 5.17 10.07 1.61; Si 5.32 7.95 2.75; Si 1.02 1.68 1.59; Si 3.74 6.42 2.27; Si 2.00 3.83 1.35; Si 2.59 0.72 3.03; Si -1.68 7.66 1.84; Si 0.65 5.26 2.69; Si 6.38 0.74 1.72; Si 7.48 4.36 1.51"}}], "denser_layers": "With 18 copies DFT's relaxations left no such layer: a copy rose out of contact with the slab (1 start). So the last row is where the search ended, and a real layer may saturate before or after it.", "unevenness": "In rev-vdW-DF2 these counts lie above patches of a thinner and a denser layer: 4 (0.29 eV a cell), 6 (0.58 eV a cell), 8 (0.86 eV a cell), 10 (0.56 eV a cell), 12 (0.73 eV a cell). Either the copies gather into islands, or the cell or the search missed a lower arrangement.", "whether_the_methods_agree_on_further_copies": {"margin_eV": 0.05, "on_each_member's_sign": {"agree": 4, "disagree": 2, "too_close_to_tell": 3}, "on_each_pair's_order": {"agree": 34, "disagree": 0, "too_close_to_tell": 2}}, "run_times": ["a search for a fragment's layers with the learned potential PET-MAD (84 atoms): 3,095 s on 16 vCPUs (Intel Xeon).", "anneals by molecular dynamics, and relaxations with a learned potential, and not DFT, 10 runs (65 to 82 atoms): 96 to 139 s each on one shared H100.", "relaxations with a learned potential, and not DFT, 10 runs (65 to 82 atoms): 1 to 2 s each on one shared H100.", "rev-vdW-DF2 relaxation of a slab in our DFT code, 38 runs (64 to 82 atoms): 33 to 215 s each on 16 vCPUs (AMD EPYC, Intel Xeon).", "rev-vdW-DF2 single point on a slab in our DFT code, with a search for lower electronic states, 11 runs (64 to 80 atoms): 60 to 509 s each on 16 vCPUs (AMD EPYC, Intel Xeon).", "r²SCAN+rVV10 single point on a slab in our DFT code, with a search for lower electronic states, 10 runs (64 to 80 atoms): 87 to 485 s each on 16 vCPUs (AMD EPYC, Intel Xeon).", "optB88-vdW single point on a slab in our DFT code, with a search for lower electronic states, 10 runs (64 to 80 atoms): 25 to 126 s each on 16 vCPUs (AMD EPYC, Intel Xeon).", "RPBE single point on a slab in our DFT code, with a search for lower electronic states, 10 runs (64 to 80 atoms): 21 to 112 s each on 16 vCPUs (AMD EPYC, Intel Xeon).", "rev-vdW-DF2 force constants of an adsorbate by finite differences in our DFT code, 9 runs (65 to 80 atoms): 46 to 132 s each on 16 vCPUs (AMD EPYC, Intel Xeon)."]}